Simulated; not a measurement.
{"formula": "ScIr2Ga", "space_group": "P4/mmm", "property": "plasma frequency and Fermi velocity", "method": {"name": "r²SCAN", "program": "The DFT code and BoltzTraP2 26.3.1", "known_error": "In our tests on 28 metals, its plasma frequencies missed the measured ones by 13% in the median and were mostly too high, most of all in the magnets Fe and FeSn, at 1.7 and 2.6 times the measured."}, "notes": ["BoltzTraP2 interpolated the bands from 774 irreducible k-points. The sums over the Fermi surface are at 300 K, without spin–orbit coupling. The plasma frequency is Drude's, unscreened. All electrons are taken to have one mean free path λ, which isn't calculated. Correlations that make electrons heavier are left out."], "structure": {"cell": {"a": 4.223, "c": 3.37}, "sites": [["Sc", "1a", 0, 0, 0], ["Ir", "2e", 0, 0.5, 0.5], ["Ga", "1c", 0.5, 0.5, 0]], "relaxed_in": "r²SCAN", "starting_structure": "a calculated one from the Alexandria database"}, "values": {"plasma_frequency_eV": 3.19, "rms_fermi_velocity_1e5_m_per_s": 5.57, "resistivity_times_mean_free_path_1e-16_ohm_m2": 31.5, "lowest_plasma_frequency_eV": 2.78, "highest_plasma_frequency_eV": 3.88, "resistivity_times_mean_free_path_along_best_axis_1e-16_ohm_m2": 20.9, "resistivity_times_mean_free_path_along_worst_axis_1e-16_ohm_m2": 42.3}, "ground_state": {"method": "r²SCAN", "program": "dft", "energy_above_hull_meV_per_atom": 11, "magnetic_order": "none"}, "notes_on_the_results": {"notes": ["The plasma frequency is 2.78 eV in the ab plane and 3.88 along c, with a root mean square of 3.19. On their own k-mesh, these sums have 0.19 states per eV and atom at the Fermi level.", "The resistivity times λ is 42.3 × 10⁻¹⁶ Ω m² in the ab plane and 20.9 along c, with a harmonic mean of 31.5.", "The remaining notes are on the crystal's structure and ground state.", "The crystal lies 11 meV per atom above another structure of this formula, one from the Materials Project in space group Fm-3m."]}, "run_times": {"this_property": ["r²SCAN single point with band energies, 5 runs (4 atoms, 700 k-points): from 10 s (bands at 125 k-points) to 15 s (bands at 774 k-points) on 4 vCPUs (AMD EPYC), summing to 60 s.", "BoltzTraP2, band interpolation and Boltzmann transport, 3 runs (4 atoms, 4 bands): from 10 s (125 irreducible k-points) to 12 s (774 irreducible k-points) on 4 vCPUs (AMD EPYC), summing to 32 s.", "Together these used 6.1 vCPU-minutes."]}}